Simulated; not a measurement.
{"formula": "Tl2Hg2ZrCl6", "space_group": "C2/m", "property": "Bader charges", "method": {"name": "r²SCAN+rVV10, with Bader's analysis of the density", "program": "our DFT code", "known_error": "In our tests on over 100 crystals, our DFT code's and VASP's mean charges of an element differed by 0.01 e in the median, and by about 0.3 e at most, in perchlorates, where our DFT code's match a calculation with all the electrons."}, "notes": ["A Bader charge is not an oxidation state: in a salt it's usually smaller, and in an alloy it also counts how the atoms share the space.", "Our own script averages the atoms' charges, and gives any maximum of the density on a bond between two like atoms of a non-metal or metalloid to those atoms.", "The values leave out spin–orbit coupling.", "The remaining notes are on the crystal's structure and ground state.", "The gap of a halide in r²SCAN+rVV10 is typically 25 to 35% too narrow, by our tests.", "With spin–orbit coupling a gap in r²SCAN+rVV10 is usually too narrow, so it needn't be nearer the real one than the gap without."], "caution": "The crystal's structure or ground state is in some doubt; see the notes after the results.", "structure": {"cell": {"a": 6.717, "b": 15.194, "c": 6.903, "beta": 112.4}, "sites": [["Tl", "4g", 0, 0.3232, 0], ["Hg", "4h", 0, 0.3104, 0.5], ["Zr", "2a", 0, 0, 0], ["Cl", "4i", 0.3961, 0, 0.1969], ["Cl", "8j", 0.0358, 0.116, 0.7652]], "relaxed_in": "r²SCAN+rVV10", "starting_structure": "a calculated one from the Alexandria database"}, "values": {"mean_charges_e": {"Tl": 0.72, "Hg": 0.06, "Zr": 2.44, "Cl": -0.67}, "mean_basin_volumes_Å3": {"Tl": 30.1, "Hg": 36.1, "Zr": 11.6, "Cl": 29.7}}, "ground_state": {"method": "r²SCAN+rVV10", "program": "our DFT code", "energy_above_hull_meV_per_atom": 101, "magnetic_order": "none"}, "notes_on_the_results": {"notes": ["The remaining notes are on the crystal's structure and ground state.", "The crystal's relaxation moved far from the starting structure.", "The crystal's strongest bonds, judged by their lengths, formed layers before its relaxation, and now form a three-dimensional network."]}, "run_times": {"this_property": ["Our DFT code, r²SCAN+rVV10 single point with Bader charges (11 atoms, 120 k-points): 7 s on 16 vCPUs (AMD EPYC)."]}}